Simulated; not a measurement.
{"material": "amorphous SiO₂/largely crystalline HfO₂ with an oxide layer of 75% Rb and 25% Ga", "family": "dipole layers between amorphous silica and largely crystalline hafnia", "design": {"dopant": "Ga", "codopant": "Rb", "share": 75}, "added_cations_1e14_per_cm2": {"Ga": 1.81, "Rb": 5.44}, "method": "Learned potentials made this structure. NEP89 quenched the two films, and PET-MAD relaxed them, and then, with every mass set to 25 u, melted the middle of the stack at 5000 K, held it at 3200 K for 4.5 ps, cooled it to 1400 K in 9 ps and then to 100 K, and relaxed it. r²SCAN at 500 eV (PAW, Γ point, dipole correction) then relaxed it for up to 12 steps, towards 0.12 eV/Å. Atoms tagged 0 stayed where the potentials put them, and those tagged 2 moved as one body. The undoped stacks' and crystalline oxides' values were calculated beforehand in the DFT code, with the same PAW files. A threshold shift is the vacuum step of a blank, which is the same stack with a layer of HfO₂, less this stack's.", "check_against_measurements": "This method missed its check: for six elements, differences between mean shifts were 0.32 V off, where 0.25 was allowed and predicting no change gives 0.44. That supports a large change's direction, and not its size. The other quantities are unchecked. No measured shift was compared for Ga. No measured shift was compared for Rb.", "limits": "There is no silicon channel, gate metal or fixed charge, and the layer was put at the interface by hand. The potentials have no explicit long-range electrostatics. PET-MAD's energies favour large dipoles more than r²SCAN's do, so it probably exaggerates differences between layers. The slab's free faces can set its gap. The melt's height is fixed by an assumed volume for each oxide, which the added thickness mostly repeats.", "note": "This is one small glass. Its step scatters from glass to glass by 0.6 to 1.2 V, depending on the layer, so only the mean of many is a prediction. A state's shares are as the DFT code divides it among the atoms, and another division would give other shares.", "zero_of_the_shifts": "The blank only adds HfO₂ to HfO₂, which should shift nothing, yet its vacuum step lies 0.26 ± 0.05 V from that of the stack with no layer, for an unknown cause. So the zero of these shifts is unsure by about that much, and those from the blank were mostly more negative than the measured ones.", "threshold_shift_of_all_cells_V": {"mean": -1.394, "standard_error": 0.114, "cells": 125, "mean_from_the_stack_with_no_layer": -1.127}, "r2SCAN": {"vacuum_step_hafnia_less_silica_eV": -1.191, "slab_gap_eV": 3.516, "highest_filled_state_shares": {"O": 0.91, "Si": 0.05, "Hf": 0.0, "Rb": 0.04, "Ga": 0.01}, "lowest_empty_state_shares": {"O": 0.4, "Si": 0.0, "Hf": 0.6, "Rb": 0.0, "Ga": 0.0}, "threshold_shift_V": -0.379, "largest_force_left_eV_per_angstrom": 0.052, "dopants": {"Ga": {"effective_coordination_number": 3.96, "oxygen_bond_angstrom": 1.858, "share_of_its_oxygens_on_Si": 0.33, "share_of_its_oxygens_on_Hf": 0.33}, "Rb": {"effective_coordination_number": 5.31, "oxygen_bond_angstrom": 2.889, "share_of_its_oxygens_on_Si": 0.55, "share_of_its_oxygens_on_Hf": 0.45}}, "Si_O_Si_bridges": 45, "oxygens_on_one_Si": 6, "O_O_bonds": 0}, "structure_from_the_learned_potentials": {"cell_angstrom": [10.5, 10.5, 29.0], "elements": "O Si Si O O Si Si O O Si O O O O O O Si Si O O O O O Si O O O O O Si O O Si Si Si O O O O O Si O Si O O Si O Si O O O O O O Si Si Si O Si O Si O O O O O Si Si Si O O O O O O O Hf O O Hf Hf O Hf O Hf O O Hf O O O Hf O O Hf O Hf O O Hf O O O O Hf O O O Hf Hf O O O Hf O Hf O Hf O O O Hf O Hf O Hf O O O Hf O O Hf O O Hf O Hf O O O Hf O O O O Rb O Rb Ga O Rb Rb Rb O Ga Rb O", "tags": "01110110100100100000110011110000010110001101001101000110001101001101100012212112121121211212222111121122221221122221211121122112121112212211212211111111111111", "positions_angstrom": [[3.617, 1.126, 7.235], [1.594, 1.129, 10.71], [7.786, 0.814, 11.432], [8.025, 0.853, 9.857], [2.63, 7.328, 5.409], [7.109, 6.472, 11.578], [1.638, 0.976, 13.673], [6.095, 4.151, 5.646], [7.407, 8.062, 11.838], [1.507, 3.139, 6.031], [9.418, 0.23, 5.862], [1.917, 8.084, 9.874], [2.141, 4.634, 5.792], [0.182, 6.115, 5.854], [5.932, 3.028, 10.097], [10.441, 2.784, 5.699], [6.279, 2.517, 5.836], [1.749, 6.162, 6.185], [7.219, 9.412, 6.714], [8.988, 1.961, 7.785], [3.098, 0.661, 14.12], [7.913, 2.404, 11.867], [2.459, 2.173, 5.135], [8.832, 9.543, 6.815], [6.625, 5.925, 12.985], [4.249, 8.417, 10.92], [9.631, 8.082, 10.446], [2.289, 10.237, 11.067], [9.32, 8.074, 6.419], [2.61, 7.685, 8.504], [4.846, 8.746, 6.176], [6.202, 2.205, 7.435], [6.778, 5.261, 6.636], [8.932, 8.602, 11.797], [9.443, 6.507, 6.79], [0.199, 1.128, 9.853], [6.148, 0.844, 11.665], [1.699, 2.822, 7.626], [9.465, 6.393, 8.422], [7.808, 2.2, 5.384], [0.809, 8.496, 13.524], [5.844, 6.379, 10.546], [3.26, 8.761, 5.952], [0.736, 10.094, 13.57], [5.09, 1.649, 5.119], [9.194, 1.832, 6.161], [2.717, 1.883, 9.792], [2.654, 8.698, 11.17], [9.324, 9.931, 8.314], [8.399, 5.821, 10.85], [3.969, 6.852, 8.818], [2.619, 8.9, 7.43], [6.53, 4.688, 8.136], [1.416, 1.789, 12.178], [6.252, 2.513, 11.607], [3.077, 2.262, 8.262], [6.088, 8.315, 7.082], [6.265, 6.781, 6.591], [9.748, 6.449, 10.038], [0.516, 5.684, 10.512], [3.602, 1.123, 5.604], [5.555, 3.336, 12.774], [8.343, 5.433, 6.292], [1.749, 6.509, 7.792], [8.745, 10.208, 12.079], [9.838, 8.023, 13.012], [5.746, 3.326, 8.513], [9.346, 0.893, 8.963], [5.076, 7.555, 9.792], [5.972, 8.356, 8.714], [3.092, 10.142, 5.102], [4.138, 3.494, 8.362], [9.189, 3.076, 16.887], [0.245, 7.951, 21.875], [0.293, 9.702, 23.83], [8.928, 0.654, 18.775], [1.659, 9.7, 22.355], [6.806, 2.6, 20.261], [6.206, 9.686, 20.138], [6.908, 2.694, 22.373], [10.496, 7.894, 19.734], [5.497, 0.948, 21.885], [7.972, 6.506, 18.373], [6.409, 1.389, 17.932], [9.5, 4.445, 23.465], [9.053, 6.048, 16.672], [8.352, 9.698, 23.895], [2.712, 6.532, 18.534], [8.444, 3.865, 14.232], [8.019, 4.444, 22.086], [0.95, 1.492, 17.948], [6.908, 6.195, 22.373], [3.095, 9.698, 23.889], [8.354, 6.198, 23.895], [1.659, 2.7, 22.352], [3.609, 8.234, 18.918], [5.409, 7.879, 19.633], [2.739, 6.371, 16.582], [4.379, 5.767, 19.3], [6.911, 9.696, 22.368], [0.908, 9.708, 20.129], [1.544, 2.715, 20.211], [5.538, 2.694, 23.845], [5.492, 4.443, 21.887], [1.658, 6.2, 22.354], [2.774, 7.951, 22.071], [8.84, 8.268, 18.81], [8.023, 7.946, 22.081], [9.498, 7.947, 23.465], [2.784, 2.338, 18.552], [9.5, 2.916, 19.82], [5.494, 7.939, 21.886], [8.353, 2.694, 23.898], [9.5, 0.947, 23.464], [5.539, 6.192, 23.846], [0.072, 1.042, 19.704], [0.242, 4.449, 21.873], [5.454, 1.019, 19.615], [2.77, 2.899, 16.693], [7.234, 4.46, 18.38], [0.295, 2.7, 23.83], [0.787, 3.011, 16.288], [3.718, 0.635, 18.729], [4.241, 4.448, 23.467], [5.537, 9.696, 23.836], [0.75, 6.308, 16.253], [0.891, 7.544, 17.993], [2.776, 0.948, 22.069], [9.446, 5.978, 19.735], [4.241, 7.947, 23.467], [0.649, 4.667, 15.224], [1.497, 6.224, 20.238], [0.224, 4.477, 19.775], [2.772, 4.452, 22.071], [0.294, 6.198, 23.831], [8.036, 2.435, 18.454], [0.247, 0.954, 21.873], [4.242, 0.947, 23.465], [6.739, 6.294, 20.255], [1.116, 4.649, 17.99], [8.025, 0.946, 22.078], [5.769, 4.438, 19.781], [3.096, 2.699, 23.882], [3.096, 6.201, 23.886], [0.753, 1.852, 14.725], [4.4, 2.992, 19.543], [2.536, 9.712, 16.651], [2.077, 8.055, 12.546], [5.121, 7.006, 15.277], [8.262, 4.452, 15.942], [6.396, 4.606, 15.653], [5.046, 1.967, 15.38], [10.281, 4.033, 12.504], [3.004, 4.808, 10.823], [0.932, 7.844, 14.983], [6.74, 4.332, 13.848], [8.925, 9.746, 16.423], [6.327, 7.548, 17.918]]}, "structure_after_r2SCAN": {"cell_angstrom": [10.5, 10.5, 29.0], "elements": "O Si Si O O Si Si O O Si O O O O O O Si Si O O O O O Si O O O O O Si O O Si Si Si O O O O O Si O Si O O Si O Si O O O O O O Si Si Si O Si O Si O O O O O Si Si Si O O O O O O O Hf O O Hf Hf O Hf O Hf O O Hf O O O Hf O O Hf O Hf O O Hf O O O O Hf O O O Hf Hf O O O Hf O Hf O Hf O O O Hf O Hf O Hf O O O Hf O O Hf O O Hf O Hf O O O Hf O O O O Rb O Rb Ga O Rb Rb Rb O Ga Rb O", "tags": "01110110100100100000110011110000010110001101001101000110001101001101100012212112121121211212222111121122221221122221211121122112121112212211212211111111111111", "positions_angstrom": [[3.617, 1.126, 7.235], [1.566, 1.16, 10.711], [7.861, 0.888, 11.438], [7.999, 0.844, 9.848], [2.63, 7.328, 5.409], [7.123, 6.59, 11.594], [1.637, 1.081, 13.693], [6.095, 4.151, 5.646], [7.454, 8.177, 11.814], [1.507, 3.139, 6.031], [9.418, 0.23, 5.862], [1.914, 8.078, 9.872], [2.141, 4.634, 5.792], [0.182, 6.115, 5.854], [5.947, 3.045, 10.106], [10.441, 2.784, 5.699], [6.279, 2.517, 5.836], [1.749, 6.162, 6.185], [7.219, 9.412, 6.714], [8.988, 1.961, 7.785], [3.112, 0.846, 14.141], [8.033, 2.498, 11.797], [2.459, 2.173, 5.135], [8.832, 9.543, 6.815], [6.643, 6.093, 13.021], [4.231, 8.483, 10.885], [9.664, 8.124, 10.431], [2.221, 10.251, 11.056], [9.32, 8.074, 6.419], [2.61, 7.685, 8.504], [4.846, 8.746, 6.176], [6.202, 2.205, 7.435], [6.778, 5.261, 6.636], [8.995, 8.674, 11.787], [9.443, 6.507, 6.79], [0.17, 1.154, 9.861], [6.248, 0.951, 11.775], [1.699, 2.822, 7.626], [9.465, 6.393, 8.422], [7.808, 2.2, 5.384], [0.849, 8.565, 13.562], [5.844, 6.448, 10.584], [3.26, 8.761, 5.952], [0.795, 10.165, 13.62], [5.09, 1.649, 5.119], [9.194, 1.832, 6.161], [2.705, 1.887, 9.789], [2.633, 8.727, 11.16], [9.324, 9.931, 8.314], [8.398, 5.905, 10.868], [3.969, 6.852, 8.818], [2.619, 8.9, 7.43], [6.53, 4.688, 8.136], [1.409, 1.839, 12.174], [6.361, 2.613, 11.624], [3.077, 2.262, 8.262], [6.088, 8.315, 7.082], [6.265, 6.781, 6.591], [9.754, 6.487, 10.038], [0.523, 5.717, 10.508], [3.602, 1.123, 5.604], [5.708, 3.473, 12.79], [8.343, 5.433, 6.292], [1.749, 6.509, 7.792], [8.85, 10.289, 12.055], [9.891, 8.093, 13.008], [5.746, 3.326, 8.513], [9.328, 0.893, 8.964], [5.061, 7.584, 9.791], [5.972, 8.356, 8.714], [3.092, 10.142, 5.102], [4.138, 3.494, 8.362], [9.191, 3.302, 16.951], [0.287, 8.318, 21.982], [0.336, 10.069, 23.937], [8.944, 1.002, 18.97], [1.702, 10.067, 22.462], [6.81, 2.966, 20.367], [6.243, 10.068, 20.219], [6.951, 3.06, 22.481], [10.574, 8.228, 19.826], [5.539, 1.315, 21.992], [8.069, 6.798, 18.493], [6.457, 1.688, 18.045], [9.542, 4.811, 23.573], [9.136, 6.261, 16.796], [8.394, 10.065, 24.002], [2.819, 6.938, 18.658], [8.56, 4.14, 14.28], [8.062, 4.81, 22.194], [0.956, 1.818, 18.047], [6.95, 6.561, 22.48], [3.137, 10.065, 23.997], [8.396, 6.565, 24.002], [1.701, 3.066, 22.46], [3.741, 8.636, 18.91], [5.503, 8.238, 19.715], [2.836, 6.571, 16.742], [4.446, 6.231, 19.569], [6.954, 10.062, 22.476], [0.953, 10.054, 20.216], [1.606, 3.062, 20.317], [5.58, 3.061, 23.953], [5.535, 4.81, 21.994], [1.7, 6.567, 22.462], [2.817, 8.318, 22.178], [8.923, 8.586, 18.904], [8.065, 8.312, 22.189], [9.541, 8.313, 23.572], [2.79, 2.748, 18.581], [9.546, 3.294, 19.907], [5.536, 8.306, 21.994], [8.395, 3.06, 24.006], [9.543, 1.314, 23.571], [5.581, 6.559, 23.953], [0.119, 1.392, 19.818], [0.285, 4.816, 21.981], [5.455, 1.39, 19.714], [2.752, 3.061, 16.658], [7.26, 4.799, 18.477], [0.338, 3.066, 23.938], [0.774, 3.141, 16.289], [3.703, 1.041, 18.869], [4.284, 4.814, 23.575], [5.58, 10.063, 23.943], [0.846, 6.47, 16.388], [0.97, 7.817, 18.085], [2.819, 1.315, 22.176], [9.536, 6.309, 19.838], [4.284, 8.314, 23.575], [0.705, 4.85, 15.325], [1.58, 6.58, 20.338], [0.322, 4.809, 19.882], [2.815, 4.819, 22.178], [0.337, 6.565, 23.939], [8.072, 2.784, 18.582], [0.29, 1.32, 21.98], [4.285, 1.313, 23.573], [6.847, 6.659, 20.349], [1.203, 4.85, 18.09], [8.068, 1.313, 22.186], [5.812, 4.818, 19.896], [3.138, 3.066, 23.989], [3.138, 6.568, 23.994], [0.735, 1.971, 14.73], [4.448, 3.444, 19.46], [2.4, 10.071, 16.744], [2.089, 8.104, 12.553], [5.124, 7.135, 15.345], [8.333, 4.71, 16.0], [6.472, 4.783, 15.682], [5.009, 2.22, 15.402], [10.389, 4.14, 12.557], [3.018, 4.806, 10.84], [1.017, 7.903, 15.008], [6.839, 4.51, 13.878], [8.097, 10.092, 16.813], [6.44, 7.885, 17.999]]}, "run_times": ["melt and quench of 2 cells with the learned potential PET-MAD, 64 runs (158 atoms): 2,617 to 5,335 s each on 4 vCPUs (AMD EPYC, Intel Xeon).", "r²SCAN relaxation, 125 runs (158 atoms): 124 to 1,173 s each on 16 vCPUs (AMD EPYC, Intel Xeon).", "HSE06 single point, 4 runs (158 atoms): 615 to 832 s each on 16 vCPUs (Intel Xeon)."]}